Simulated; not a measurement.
{"formula": "Ca2Pd12Si7", "space_group": "P-3", "property": "band gap", "method": {"name": "HSE06, without phonons or spin–orbit coupling", "program": "dft", "known_error": "In our tests HSE06 closed several narrow gaps, of up to 0.3 eV, and an optical one of 0.75 eV. A zero can also be false where the real crystal has a lower symmetry."}, "values": {"band_gap_eV": 0.0}, "structure": {"cell": {"a": 10.009, "c": 3.782}, "sites": [["Ca", "2d", "1/3", "2/3", 0.2502], ["Pd", "6g", 0.0616, 0.4407, 0.7493], ["Pd", "6g", 0.1122, 0.2572, 0.2488], ["Si", "1a", 0, 0, 0], ["Si", "6g", 0.1147, 0.7092, 0.7492]], "relaxed_in": "r²SCAN", "starting_structure": "a calculated one from the Alexandria database"}, "ground_state": {"method": "r²SCAN", "program": "dft", "energy_above_hull_meV_per_atom": 0, "band_gap_eV": 0.0, "magnetic_order": "none"}, "run_times": {"this_property": ["HSE06 single point with band energies (21 atoms, 81 k-points, bands at 9 k-points): 2.1 min on 16 vCPUs (AMD EPYC)."]}}